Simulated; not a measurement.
{"formula": "Lu4C7", "space_group": "P2_1/c", "property": "electric field gradients and quadrupole couplings", "method": {"name": "r²SCAN", "program": "dft", "known_error": "In our tests on 74 crystals, 83 quadrupole couplings of various elements lay typically 10% from the measured ones, and within 25% four times in five, though small ones can be far off."}, "notes": ["The gradients are for atoms at rest. Vzz is the tensor's principal value of largest size. A coupling is the size of eQVzz/h, for the isotope's tabulated quadrupole moment Q (Stone, IAEA, INDC(NDS)-0833, 2021). A site's number counts its element's sites in the structure's order.", "Spin–orbit coupling is left out, which can move the gradients at and beside Lu. In our tests it moved some heavy elements' by next to nothing, and Bi's in Bi₂Se₃ by over half."], "caution": "Some of these results are doubtful; see the notes after them.", "values": {"sites": {"Lu1": {"Vzz_1e21_V_per_m2": -10.5, "asymmetry": 0.13, "Vzz_axis": "towards a neighbouring C", "isotope": "175Lu", "quadrupole_coupling_size_MHz": 885, "highest_NQR_line_MHz": 189}, "Lu2": {"Vzz_1e21_V_per_m2": 8.05, "asymmetry": 0.71, "Vzz_axis": "at 77° to its shortest bond (to C)", "isotope": "175Lu", "quadrupole_coupling_size_MHz": 679, "highest_NQR_line_MHz": 138}, "C1": {"Vzz_1e21_V_per_m2": 0.97, "asymmetry": 0.38}, "C2": {"Vzz_1e21_V_per_m2": 1.56, "asymmetry": 0.95}, "C3": {"Vzz_1e21_V_per_m2": -4.2, "asymmetry": 0.18}, "C4": {"Vzz_1e21_V_per_m2": -1.33, "asymmetry": 0.36}}}, "structure": {"cell": {"a": 3.59, "b": 13.467, "c": 6.269, "beta": 105.35}, "sites": [["Lu", "4e", 0.0589, 0.1596, 0.1603], ["Lu", "4e", 0.366, 0.0544, 0.7398], ["C", "2a", 0, 0, 0], ["C", "4e", 0.2676, 0.6038, 0.0499], ["C", "4e", 0.3766, 0.6978, 0.0446], ["C", "4e", 0.4641, 0.2136, 0.9244]], "relaxed_in": "r²SCAN", "starting_structure": "a calculated one from the Materials Project"}, "ground_state": {"method": "r²SCAN", "program": "dft", "energy_above_hull_meV_per_atom": 0, "magnetic_order": "none"}, "notes_on_the_results": {"notes": ["At C1, C2, C3 and C4, a coarser mesh of k-points may change the gradient by up to a quarter, or by 0.04 × 10²¹ V/m² where it is small.", "Where the asymmetry is near 1, Vzz's sign and axis say little."]}, "run_times": {"this_property": ["r²SCAN single point with electric field gradients, 2 runs (22 atoms): 26 s (324 k-points) and 51 s (680 k-points) on 16 vCPUs (AMD EPYC)."]}}